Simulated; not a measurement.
{"formula": "CdTe", "space_group": "F-43m", "property": "the optical frequencies, with the atoms that move in each", "method": {"name": "lattice dynamics at Γ, starting from the crystal as relaxed in r²SCAN+D3", "program": "our DFT code", "run_in": "r²SCAN+D3", "as_run": ["Our DFT code calculated the vibrations at Γ by perturbation theory in r²SCAN+D3, for the relaxed crystal."], "in_general": "The harmonic frequencies at the zone centre of the primitive cell are calculated in the ground state's own method and magnetic order, for a metal or an insulator. They leave out the longitudinal shift, anharmonicity and the rest of the zone, so they can't show that a crystal is stable. Against 15 or more crystals' measurements, r²SCAN's and HSE06's highest frequency was typically 2 or 3% off, more if soft. Our DFT code gives the force constants, or VASP the forces on displaced atoms, from which our own scripts take them. The scripts impose the crystal's symmetry and the acoustic sum rule, and find the modes."}, "notes": ["Our DFT code calculated the vibrations at Γ by perturbation theory in r²SCAN+D3, for the relaxed crystal."], "structure": {"cell": {"a": 6.521}, "sites": [["Cd", "4a", 0, 0, 0], ["Te", "4c", 0.25, 0.25, 0.25]], "relaxed_in": "r²SCAN+D3", "starting_structure": "a measured one from the Crystallography Open Database"}, "values": {"lowest_optical_vibration_at_Γ_in_cm⁻¹": 140, "highest_vibration_at_Γ_without_the_longitudinal_shift_in_cm⁻¹": 140}, "notes_on_the_results": {"notes": ["Optical vibrations at Γ in cm⁻¹: 140 (×3). Its kinetic energy is 53% Cd and 47% Te. In a polar crystal these are the transverse frequencies.", "Each element's frequency in cm⁻¹, if one of its atoms moved in every primitive cell, all in step, with the other atoms held, as a root mean square over sites and directions: Cd 102 and Te 96. The root mean square of all the frequencies at Γ, with the three acoustic ones as zero, is 99 cm⁻¹."]}, "run_times": {"this_calculation": ["Our DFT code, r²SCAN+D3 DFPT Γ-point phonons with their ground state (2 atoms, 7×7×7 k-mesh): 18 s on 4 vCPUs (Intel Xeon)."]}}